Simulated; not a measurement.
{"formula": "KSmP2S6", "space_group": "P2_1", "property": "second-order optical susceptibility", "method": {"name": "r²SCAN perturbation theory to third order, for the electrons at low frequency with the ions held", "program": "Our DFT code, with our own scripts for the figures over directions", "known_error": "In our tests on 17 crystals with gaps over 1.5 eV in r²SCAN, a main entry was typically 15% from the one measured with infrared light and at worst 3 times it, in NaNO₂, and small entries were far rougher."}, "notes": ["The response has local fields but no excitons, and keeps r²SCAN's own gap, which is about 2.9 eV on its k-mesh, though a mesh can miss the band edges.", "d is half of χ⁽²⁾, in Voigt's notation with x along a, y along b and z normal to both. Symmetry, and Kleinman's at low frequency, gives the entries that aren't listed, and all change sign in the inverted crystal.", "A powder's d is Kurtz and Perry's root mean square over orientations, which ignores phase matching. The largest d is a size, without its sign.", "The tests that give the known error had no compound of Sm.", "The remaining notes are on the crystal's structure and ground state.", "Sm is calculated as trivalent, with its 4f electrons held in the core, so their moment and levels are left out. Its PAW file is pslibrary's, regenerated with an added f projector that was set by agreement with VASP.", "Sm's empty 4f level may really lie below the conduction band, and narrow the gap.", "The gap in r²SCAN is usually too narrow, unless a real 4f level lies inside it."], "structure": {"cell": {"a": 6.544, "b": 7.438, "c": 10.055, "beta": 92.9}, "sites": [["K", "2a", 0.1908, 0, 0.5008], ["Sm", "2a", 0.2866, 0.2254, 0.9972], ["P", "2a", 0.1729, 0.714, 0.8298], ["P", "2a", 0.3002, 0.4917, 0.7098], ["S", "2a", 0.0953, 0.2999, 0.2512], ["S", "2a", 0.0974, 0.2919, 0.7318], ["S", "2a", 0.1344, 0.5992, 0.0124], ["S", "2a", 0.3322, 0.5789, 0.5268], ["S", "2a", 0.3986, 0.9059, 0.8344], ["S", "2a", 0.4445, 0.923, 0.1728]], "relaxed_in": "r²SCAN", "starting_structure": "a calculated one from the Open Quantum Materials Database"}, "values": {"powder_d_pm_per_V": 3.1, "largest_d_with_pump_and_harmonic_polarised_alike_pm_per_V": 6.19, "light_polarised_for_that_d": "along b", "d_pm_per_V": {"d22": -6.19, "d16": -1.74, "d14": 0.85, "d23": 0.69}, "refractive_indices_for_light_polarised": {"at θ = 6° from z and φ = 180° from x": 2.112, "along b": 2.187, "at θ = 84° from z and φ = 0° from x": 2.204}, "miller_ratio_pm_per_V": 0.061}, "ground_state": {"method": "r²SCAN", "program": "our DFT code", "energy_above_hull_meV_per_atom": 0, "magnetic_order_without_4f_moments": "none"}, "notes_on_the_results": {"notes": ["Miller's ratio is the powder's d over the cube of the mean linear susceptibility. The run bounds its own numerical error at 0.11 pm/V in an entry of d."]}, "run_times": {"this_property": ["Our DFT code, r²SCAN DFPT Raman tensors and χ⁽²⁾ with their ground state (20 atoms, 36 k-points, 144-point k-mesh for the field's response in a reduced basis): 16 min on 16 vCPUs (AMD EPYC)."]}}